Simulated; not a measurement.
{"material": "amorphous Sb₃₄Te₆₆", "family": "selector and phase-change alloys", "design": {"base": "Te", "second": "Sb", "second_percent": 34, "third": null, "third_percent": 0, "fourth": null, "fourth_percent": 0}, "nominal_atomic_percent": {"Sb": 34.0, "Te": 66.0}, "method": "One cell of this glass, which learned potentials quenched from the melt and DFT then relaxed. One cell's values scatter about the glass's. The melts were cooled under a load, which was chosen to bring six trial glasses near their measured densities. So fast a quench leaves more disorder than a real glass has, and the composition may really crystallise or unmix. VASP then calculated the cells in r²SCAN+rVV10 at one k-point, without spin. A cell counts as relaxed if no force is over 0.15 eV/Å. A learned potential proposes how the ions follow a strain or a field, and directions in which it slides are pinned. That can leave one cell's modulus a fifth too high. The moduli are Voigt's averages, an upper bound. Neighbours are counted within 0.4 Å of the sum of their covalent radii but not across four-membered rings, and their means are over the atoms. The mean bond length averages each kind of bond's median. The formation energy is from the elements' crystals and molecules, whose runs had their own cutoff and k-meshes, with no correction. The electrons' responses are plain r²SCAN's. The spectrum is of independent electrons on a finer mesh, with the empty bands raised by HSE06's shift. Tauc's line is fitted where α is 100,000 to 400,000 per cm. The index is at 1550 nm, from that spectrum alone. The index leaves out the defects' absorption, below the Tauc gap or under 0.25 eV in r²SCAN. A nearly gapless cell's index can be a fifth from the others'.", "check_against_measurements": {"summary": "Against measurements on chalcogenide films and glasses, this method's mean error, and its root-mean-square error in a change, were: density 3% low and 4% (32 cases, and 1 with no value); Young's modulus 14% low and 20% (32 cases); index 7% high and 11% (18 cases); dielectric constant κ 4% high and 24% (8 cases, and 2 with no value); Tauc gap 22% low and 29% (27 cases). Over amorphous materials of all sorts, they were 1% high and 2% for 50 bond lengths, and 1% high and 13% for 53 coordination numbers. Between like materials the Tauc gap did no better than predicting no change. There were too few cases to judge dielectric constant κ. No formation energy or thermal conductivity was compared.", "properties": {"density": {"bar": "met", "least_change_taken_as_resolved": "10%"}, "Young's modulus": {"bar": "missed, with an error in a change of 20%, against a bar of 13% and 44% for predicting no change", "least_change_taken_as_resolved": "22%"}, "refractive index": {"bar": "missed, with an error in a change of 11%, against a bar of 3.5% and 22% for predicting no change", "least_change_taken_as_resolved": "13%"}, "mean bond length": {"bar": "missed, with an error in a change of 2.7% among films, against a bar of 2% and 22% for predicting no change", "least_change_taken_as_resolved": "4%"}, "mean coordination number": {"bar": "missed, with an error in a change of 13% (15% among films), against a bar of 10% and 69% for predicting no change", "least_change_taken_as_resolved": "17%"}}, "failed": {"Tauc gap, between like materials": "an error in a change of 29%, against a bar of 9% and 24% for predicting no change"}}, "atoms_in_the_cell": {"Sb": 34, "Te": 66}, "density_g_per_cm3": 5.823, "youngs_modulus_gpa": 21.074, "mean_coordination": 2.62, "mean_bond_length_angstrom": 2.908, "formation_energy_ev_per_atom": 0.006, "refractive_index": 5.027, "tauc_gap_ev": 0.73, "bulk_modulus_gpa": 16.966, "shear_modulus_gpa": 8.15, "hse06_gap_between_levels_at_gamma_ev": 0.903, "failures": ["It gave no response to a field. Its Born charges missed their sum rule by over 0.1 e an atom, as a stalled run's can, and it is left out."], "structure_from_the_learned_potential": {"cubic_cell_side_angstrom": 15.029, "positions_angstrom": {"Sb": [[6.547, 3.245, 14.334], [9.77, 9.112, 12.399], [2.083, 5.54, 1.045], [5.1, 0.003, 2.297], [9.886, 3.214, 2.38], [11.745, 10.271, 4.557], [10.775, 6.06, 5.45], [14.24, 1.207, 13.414], [5.939, 12.896, 14.022], [3.849, 2.142, 11.028], [8.505, 2.449, 7.744], [5.291, 5.474, 8.202], [1.454, 1.135, 1.777], [4.109, 11.752, 5.208], [12.631, 2.845, 6.421], [0.437, 14.72, 6.48], [0.415, 12.162, 3.344], [8.837, 5.02, 11.3], [3.505, 6.514, 3.913], [14.106, 13.377, 10.272], [6.582, 11.381, 10.455], [7.547, 0.882, 11.761], [12.258, 14.868, 3.288], [0.165, 2.595, 9.707], [1.387, 8.79, 13.939], [1.941, 4.397, 6.961], [11.417, 1.8, 10.669], [11.564, 12.054, 0.569], [3.271, 9.947, 9.449], [11.478, 7.957, 1.161], [7.719, 6.722, 0.701], [8.057, 11.715, 5.449], [14.396, 7.394, 3.578], [13.569, 9.609, 10.549]], "Te": [[2.352, 14.103, 4.255], [4.92, 3.837, 5.812], [3.288, 7.153, 6.725], [13.504, 3.551, 12.026], [2.207, 1.462, 7.869], [14.277, 4.936, 7.954], [6.888, 0.216, 4.541], [11.238, 6.444, 12.207], [1.285, 0.502, 11.572], [1.227, 12.151, 8.299], [9.434, 9.805, 0.295], [14.693, 6.741, 0.165], [3.637, 7.135, 14.287], [3.692, 2.559, 2.704], [1.318, 7.866, 9.336], [3.096, 14.831, 14.742], [2.561, 4.501, 10.129], [8.333, 4.588, 5.202], [4.384, 10.604, 1.908], [2.395, 12.154, 0.431], [13.338, 10.149, 1.784], [11.528, 1.505, 0.908], [7.543, 8.376, 9.778], [4.949, 7.732, 10.474], [5.944, 9.585, 6.115], [13.378, 12.713, 5.239], [9.872, 8.011, 3.526], [10.177, 1.161, 5.53], [9.734, 2.796, 12.862], [0.352, 3.311, 0.35], [12.212, 14.373, 12.314], [12.206, 11.667, 9.105], [0.858, 5.002, 4.197], [12.355, 10.0, 13.053], [3.798, 2.868, 13.794], [5.939, 8.396, 3.631], [6.868, 6.224, 13.081], [8.677, 13.568, 13.57], [6.087, 4.647, 1.73], [10.078, 5.239, 0.329], [1.869, 8.776, 3.181], [6.508, 3.231, 10.146], [9.912, 10.129, 6.862], [7.149, 13.014, 7.788], [5.353, 13.948, 11.152], [9.27, 11.957, 11.299], [13.174, 0.697, 8.355], [7.359, 0.837, 0.773], [11.235, 7.9, 9.802], [7.803, 6.571, 7.322], [12.208, 4.498, 3.583], [10.073, 12.868, 2.787], [10.629, 4.033, 8.702], [5.057, 1.058, 6.428], [2.987, 10.941, 12.137], [10.311, 13.557, 6.532], [0.18, 11.635, 12.331], [14.552, 1.666, 4.545], [6.01, 10.219, 13.133], [1.638, 10.478, 5.934], [6.675, 12.177, 1.859], [9.174, 0.154, 9.551], [0.289, 7.188, 11.888], [13.474, 8.477, 6.041], [4.298, 12.966, 7.789], [14.068, 13.841, 1.306]]}}, "structure_relaxed_by_dft": {"cubic_cell_side_angstrom": 15.301, "positions_angstrom": {"Sb": [[6.572, 3.329, 14.463], [10.07, 9.229, 12.569], [2.103, 5.644, 1.108], [5.181, 0.134, 2.356], [10.183, 3.309, 2.67], [11.838, 10.593, 4.687], [10.904, 6.332, 5.697], [14.632, 1.196, 13.522], [5.989, 13.231, 14.165], [4.072, 2.13, 11.022], [8.85, 2.486, 7.788], [5.386, 5.547, 8.379], [1.413, 1.181, 1.769], [4.078, 11.96, 5.437], [12.926, 2.936, 6.686], [0.478, 15.005, 6.594], [0.356, 12.416, 3.469], [9.138, 5.052, 11.512], [3.458, 6.624, 4.07], [14.335, 13.564, 10.515], [6.877, 11.774, 10.569], [7.752, 0.893, 11.78], [12.451, 15.083, 3.362], [0.276, 2.46, 9.802], [1.545, 8.892, 14.189], [1.965, 4.243, 7.053], [11.63, 1.821, 10.79], [11.611, 12.224, 0.619], [3.167, 9.935, 9.579], [11.602, 8.108, 1.361], [7.901, 6.734, 0.705], [7.99, 11.76, 5.566], [14.644, 7.606, 3.565], [13.896, 9.736, 10.942]], "Te": [[2.298, 14.344, 4.37], [4.986, 3.868, 5.981], [3.215, 7.065, 6.938], [13.826, 3.477, 12.088], [2.403, 1.314, 7.949], [14.604, 4.913, 8.122], [7.267, 0.936, 4.12], [11.462, 6.502, 12.53], [1.35, 0.426, 11.665], [1.163, 12.073, 8.484], [9.609, 9.945, 0.378], [15.045, 6.926, 0.147], [3.758, 7.231, 14.671], [3.687, 2.615, 2.633], [1.235, 7.835, 9.58], [2.956, 15.056, 15.048], [2.692, 4.523, 10.056], [8.518, 4.718, 5.493], [4.436, 10.903, 2.052], [2.448, 12.371, 0.385], [13.391, 10.357, 1.979], [11.861, 1.682, 1.152], [7.531, 8.791, 9.816], [5.089, 7.796, 10.655], [5.863, 9.702, 6.24], [13.593, 12.922, 5.381], [9.943, 8.187, 3.711], [10.444, 1.174, 5.722], [9.966, 2.814, 13.035], [0.476, 3.385, 0.249], [12.531, 14.645, 12.531], [12.418, 11.728, 9.486], [0.772, 5.226, 4.227], [12.61, 10.072, 13.442], [3.856, 2.862, 13.801], [5.909, 8.626, 3.688], [7.182, 6.375, 13.302], [8.782, 13.855, 13.818], [6.123, 4.702, 1.607], [10.28, 5.183, 0.482], [1.929, 8.906, 3.327], [6.647, 3.276, 10.305], [9.979, 10.568, 7.143], [7.015, 13.496, 7.578], [5.475, 14.411, 11.196], [9.568, 12.209, 11.611], [13.478, 0.678, 8.544], [7.312, 0.855, 0.579], [11.493, 8.018, 10.165], [7.867, 6.763, 7.478], [12.404, 4.683, 3.945], [10.228, 13.243, 2.811], [10.984, 4.11, 8.963], [5.905, 1.24, 6.498], [2.961, 11.137, 12.196], [10.317, 13.703, 6.545], [0.197, 11.848, 12.586], [14.858, 1.752, 4.827], [6.094, 10.595, 13.089], [1.6, 10.614, 6.072], [6.699, 12.452, 1.665], [9.413, 0.091, 9.62], [0.379, 7.192, 12.244], [13.57, 8.676, 6.006], [4.265, 12.951, 8.115], [14.251, 14.043, 1.396]]}}, "run_times": ["melt and quench on a learned NEP in LAMMPS, and an anneal on PET-MAD-S 1.6, 6 runs (100 atoms): 975 to 1,348 s each on 4 vCPUs (AMD EPYC).", "r²SCAN+rVV10 relaxation in VASP, 6 runs (100 atoms): 691 to 2,427 s each on 16 vCPUs (AMD EPYC, Intel Xeon).", "r²SCAN response to a field in VASP, with no result, 3 runs: 6,711 to 9,526 s each on 16 vCPUs (AMD EPYC, Intel Xeon).", "r²SCAN+rVV10 elastic constants in VASP, 6 runs (100 atoms): 945 to 2,268 s each on 16 vCPUs (AMD EPYC, Intel Xeon).", "HSE06 levels in VASP, 4 runs (100 atoms): 218 to 296 s each on 16 vCPUs (AMD EPYC).", "r²SCAN optical spectrum in VASP, 4 runs (100 atoms): 473 to 1,050 s each on 16 vCPUs (AMD EPYC, Intel Xeon).", "r²SCAN response to a field in VASP (100 atoms): 4,289 s on 16 vCPUs (Intel Xeon)."]}